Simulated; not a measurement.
{"formula": "C14H28Co3N6O20P4", "space_group": "P-1", "property": "vacancy", "of": {"defect": "N vacancy", "site": ["N", "2i", 0.0443, 0.4249, 0.6531], "charge": 0}, "method": {"name": "r²SCAN+rVV10 supercell, relaxed in a fixed cell", "program": "dft", "known_error": "In 25 pure metals the vacancy's energy was 0.3 eV from the measured one on average and up to 1.1 eV off, and five vacancies other than O's in compounds with a gap were 0.2 to 1.1 eV too low; no alloy or metallic compound was checked, and of magnetic compounds only two oxides, whose O vacancies were 0.3 and 0.9 eV too high."}, "notes": ["It is in an antiferromagnetic supercell of 150 atoms that repeats every 10.0 Å.", "In the compound the chemical potential of N is at most its element's, and wherever it is lower, the vacancy costs less by as much.", "This functional tends to spread holes that may really be localised, with a distortion and a deep level, and no starting structure was made to localise a single one.", "Only the neutral defect was calculated, though in a crystal with a gap a charged one may cost less.", "An element's sites are numbered in the order in which the structure lists them.", "The remaining notes are on the crystal's structure and ground state.", "Without a U, the gap in r²SCAN+rVV10 of a compound with moments on an open d shell can be several times too narrow.", "r²SCAN+rVV10 can choose the wrong magnetic order, or give one to a crystal that really has none."], "values": {"formation_energy_with_its_atom_put_in_its_element_eV": 2.18, "the_same_with_no_atom_moved_eV": 8.46, "element_as": "N₂ molecules", "change_of_net_moment_muB": null}, "structure": {"cell": {"a": 6.417, "b": 8.969, "c": 12.426, "alpha": 75.86, "beta": 80.57, "gamma": 79.67}, "sites": [["N", "2i", -0.0218, 0.33, 0.3566], ["N", "2i", 0.0443, 0.4249, 0.6531], ["N", "2i", 0.2549, 0.5853, 0.9447], ["H", "2i", 0.0303, 0.5075, 0.8738], ["H", "2i", 0.1218, 0.214, 0.6109], ["H", "2i", 0.0425, 0.2147, 0.354], ["H", "2i", 0.1659, 0.3638, 0.9727], ["H", "2i", 0.1543, 0.7144, 0.3804], ["H", "2i", 0.1946, 0.6994, 0.9114], ["H", "2i", 0.2478, 0.1745, 0.8246], ["H", "2i", 0.2614, 0.4292, 0.3478], ["H", "2i", 0.2984, 0.5851, 0.023], ["H", "2i", 0.3539, 0.6819, 0.6404], ["H", "2i", 0.274, 0.1797, 0.1153], ["H", "2i", 0.383, 0.3624, 0.6518], ["H", "2i", 0.3896, 0.5473, 0.8951], ["H", "2i", 0.4808, 0.8441, 0.9233], ["Co", "1a", 0, 0, 0], ["Co", "2i", 0.4368, 0.0233, 0.2883], ["C", "2i", 0.0107, 0.7276, 0.3403], ["C", "2i", 0.0462, 0.8259, 0.2202], ["C", "2i", 0.0899, 0.4842, 0.9546], ["C", "2i", 0.091, 0.4428, 0.3503], ["C", "2i", 0.2341, 0.6095, 0.6447], ["C", "2i", 0.2493, 0.4545, 0.6501], ["C", "2i", 0.476, 0.0893, 0.4923], ["P", "2i", 0.0244, 0.9708, 0.767], ["P", "2i", 0.3198, 0.7848, 0.145], ["O", "2i", 0.0226, 0.1294, 0.114], ["O", "2i", 0.0941, 0.193, 0.854], ["O", "2i", 0.1132, 0.0513, 0.3151], ["O", "2i", 0.258, 0.9482, 0.7243], ["O", "2i", 0.2924, 0.8849, 0.0265], ["O", "2i", 0.3719, 0.6129, 0.1442], ["O", "2i", 0.4108, 0.1935, 0.1344], ["O", "2i", 0.3981, 0.1654, 0.4053], ["O", "2i", 0.4717, 0.8409, 0.2041], ["O", "2i", 0.5175, 0.1461, 0.5678]], "relaxed_in": "r²SCAN+rVV10", "starting_structure": "a measured one from the Crystallography Open Database"}, "ground_state": {"method": "r²SCAN+rVV10", "program": "dft", "energy_above_hull_meV_per_atom": 176, "magnetic_order": "antiferromagnetic"}, "notes_on_the_results": {"notes": ["Of the sites that DFT relaxed, the cheapest is N2.", "Relaxing moves the nearest atoms: 3 C by between 0.65 Å inwards and 0.21 Å outwards. The distances that shorten by 0.4 Å or more, to under 3.6 Å, are 1 C–C from 2.21 to 1.52 Å, 1 C–C from 2.49 to 1.52 Å, 1 C–C from 3.40 to 2.54 Å, 1 C–N from 3.56 to 2.54 Å, 2 C–H from 3.25 to 2.18 Å, 1 C–H from 2.66 to 2.15 Å and 54 more, which may include new bonds. Further out, 1 N, 4 H and 1 C move by 0.6 to 1.6 Å.", "It has a net moment of 0.06 μB. This cell's electrons don't divide between the spins in whole numbers, as a lone defect's would, so its moment is unsure. The crystal's gap in r²SCAN+rVV10 is 1.45 eV, and the vacancy leaves 1.0 empty states in it, about 1.0 eV above the valence band, and 1.0 holes in the valence band or near it. Further empty levels lie down to about 0.3 eV under the conduction band, and its filled levels lie in the valence band or near it, so any electrons that it frees lie that low, which doesn't rule out a deep donor. Electrons or holes crowd the band of so small a cell, and an estimate of that, 0.45 eV, has been taken off the energy. Even so, the vacancy's energy can lie 0.5 eV from a lone one's.", "A learned potential (PET-OMat) gave DFT its first guess. It also pushed the atoms around this vacancy to look for other minima, and the lowest that it reached in that way led DFT to the form that counts. Such a search can miss a still lower one. Also relaxed: N2 from the undistorted crystal, 1.09 eV higher (its largest move is C's 1.66 Å and its shortest new contact is C–O at 1.43 Å). Further sites were relaxed only with that potential, which can't rule out N1 and N3."]}, "run_times": {"this_property": ["Choice of a supercell: 1 s on 16 vCPUs (AMD EPYC).", "The learned potential PET-OMat, relaxations of a supercell with a vacancy (149 atoms, 3 defect positions): 11 min on 16 vCPUs (AMD EPYC).", "r²SCAN+rVV10 relaxation in a fixed cell, 3 runs (6 k-points, spin-polarised): from 1.9 min (150 atoms, 9 steps) to 3.7 min (149 atoms, 19 steps) on 16 vCPUs (AMD EPYC), summing to 8.6 min.", "r²SCAN+rVV10 single point, 5 runs (spin-polarised): from 37 s (150 atoms, 6 k-points) to 2.2 min (149 atoms, 12 k-points) on 16 vCPUs (AMD EPYC), summing to 5.9 min.", "Together these used 6.8 vCPU-hours.", "Its runs, timed or not, include those on the perfect crystal, but not any shared ones behind its element's energy."]}}